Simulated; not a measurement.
{"formula": "BaAuZn2Al", "space_group": "Imm2", "property": "orbital make-up of the electronic states", "method": {"name": "r²SCAN, with Löwdin's projections of the states", "program": "our DFT code", "known_error": "In our tests on 61 crystals, our DFT code and VASP agreed within 0.05 eV on a centre and 1 point on a share nine times in ten, but another choice of orbitals often changes a share by 10 to 60% of itself, and typically moves a centre by 0.1 eV, or by 0.3 for an early metal's d and 0.7 for a metal's p."}, "notes": ["Our DFT code projects the states on free atoms' orbitals, made orthogonal by Löwdin's method, and our own script averages over energy, so counts and shares are approximate.", "A shell's centre is the mean energy of the middle 80% of its filled states, over all its element's atoms, and its marks are the means around their 10% and 90% points. Its count includes its share of the bonds, so a formally empty shell has one too.", "In our tests against measurement (in arXiv:1505.05245 and arXiv:2007.11150), r²SCAN put the d states of Zn and Cd 1.6 to 3.2 eV too high.", "Energies are from the Fermi level, and states are counted down to −12 eV, or −17 for Ba 5p, Zn 3d and Al 3p. A shell may have gaps between its marks, so its centre is a mean and needn't be a level. Weight in a distant band can pull a mark far out, and the centre too.", "Densities of states are of both spins, and are converged to about 5%, except beside narrow peaks and in dips. Those at the Fermi level are averaged over about 0.1 eV, so beside a steep edge they take in its tail.", "The rest of the states lies in shells that aren't named, such as most elements' outer s, or in no orbital, as between the atoms. Most metals' empty p shells aren't projected on, so their neighbours' counts and shares take in part of that weight.", "The empty d shell of Ba is projected on for the shares, and not for the counts.", "The d shell of Ba is wide enough to take in part of the neighbours' states, so its weight at the Fermi level can be too high.", "These states are calculated without spin–orbit coupling, which would split Au 5d and Ba 5p."], "values": {"filled_shells": {"Ba 5p": {"electrons_per_atom": 6.0, "centre_eV": -13.52, "lower_mark_eV": -13.7, "upper_mark_eV": -12.9}, "Au 5d": {"electrons_per_atom": 9.7, "centre_eV": -4.95, "lower_mark_eV": -5.9, "upper_mark_eV": -4.0}, "Zn 3d": {"electrons_per_atom": 10.0, "centre_eV": -7.42, "lower_mark_eV": -7.7, "upper_mark_eV": -7.0}, "Al 3p": {"electrons_per_atom": 3.0, "centre_eV": -2.54, "lower_mark_eV": -6.8, "upper_mark_eV": -0.3}}, "states_at_the_fermi_level_per_eV_per_atom": 0.53, "mean_states_per_eV_per_atom_in_ranges_from_the_fermi_level": {"−1.5 to 0 eV": 0.44, "−0.3 to 0 eV": 0.49, "0 to 0.3 eV": 0.56, "0 to 1.5 eV": 0.42}, "shares_at_the_fermi_level_percent": {"Ba 5d": 33, "Al 3p": 26, "Au 5d": 3, "Zn 3d": 1, "the rest": 37}, "states_at_the_fermi_level_per_eV_per_atom_of_its_element": {"Ba 5d": 0.88, "Au 5d": 0.072, "Zn 3d": 0.008, "Al 3p": 0.7}}, "structure": {"cell": {"a": 4.474, "b": 4.524, "c": 11.099}, "sites": [["Ba", "2a", 0, 0, 0], ["Au", "2a", 0, 0, 0.3729], ["Zn", "2a", 0, 0, 0.6265], ["Zn", "2b", 0, 0.5, 0.2441], ["Al", "2b", 0, 0.5, 0.7505]], "relaxed_in": "r²SCAN", "starting_structure": "a calculated one from the Alexandria database"}, "ground_state": {"method": "r²SCAN", "program": "our DFT code", "energy_above_hull_meV_per_atom": 77, "magnetic_order": "none"}, "notes_on_the_results": {"notes": ["Within 1.5 eV of the Fermi level the density of states, per eV and atom and averaged over about 0.1 eV, is highest (0.57) at +0.10 eV. It stays above half of that from −1.63 to +1.43 eV, which reaches beyond those 1.5 eV. Within 1.5 eV of the Fermi level it is lowest (0.25) at the upper end of that range."]}, "run_times": {"this_property": ["Our DFT code, r²SCAN single point with density of states, 2 runs (5 atoms, 9×9×9 k-mesh, 16×16×16 k-mesh for the density of states): 17 to 19 s each on 16 vCPUs (AMD EPYC).", "Of these, the runs added for the analysis of the shells (methods run: r²SCAN) used 4.5 vCPU-minutes.", "Of these, the runs added for the analysis of the Fermi level (methods run: r²SCAN) used 5.1 vCPU-minutes.", "A calculation may also rest on runs that weren't added for it."]}}